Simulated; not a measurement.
{"formula": "PdPt2Au8", "space_group": "C2/m", "property": "relaxed structure and formation energy", "method": {"name": "r²SCAN", "program": "dft", "known_error": "On alloys and other crystals with few anions or none in our tests, it missed measured formation enthalpies by 0.05 eV per atom and volumes by 1.5% on average. Its competing phases and elements may have used any of our builds. Put on one zero, their energies agreed within 0.13 meV per atom in nine of ten, but about one magnetic run in fifty ended in another state."}, "notes": ["A learned potential took the relaxation's first steps, and DFT finished it. No distortion of lower symmetry was looked for, except any that an order of spins or orbitals brings, so the crystal may be unstable against one.", "The values with spin–orbit coupling rest on a further run, with no atom moved. All the others leave it out.", "The hull is built from a list of measured and predicted phases of these elements, in the same method. Most of those were relaxed by a learned potential and then loosely by DFT, which in a few left the potential's cell as it was.", "In our tests the cohesive energies of 22 transition metals missed by 0.4 eV per atom on average, and a compound carries its elements' errors in proportion.", "The states at the Fermi level are averaged over about 0.1 eV.", "A label such as Au1 counts that element's sites, in the structure's order.", "The formation energy is relative to fcc Pd (ferromagnetic in r²SCAN, unlike the real metal; the moments lower that metal by about 10 meV per Pd atom), fcc Pt and fcc Au.", "Our list of phases has no other structure of this formula, so none was compared."], "values": {"formation_energy_eV_per_atom": -0.018, "energy_above_hull_meV_per_atom": 18, "cohesive_energy_eV_per_atom": 3.91, "band_gap_eV": 0.0, "states_at_fermi_level_per_eV_per_atom": 0.29, "unenhanced_sommerfeld_coefficient_mJ_per_K2_per_mol_of_atoms": 0.68, "density_g_per_cm3": 18.61, "volume_Å3_per_atom": 16.81, "magnetic_order": "none", "formation_energy_with_spin_orbit_eV_per_atom": -0.022, "band_gap_with_spin_orbit_eV": 0.0, "states_at_fermi_level_with_spin_orbit_per_eV_per_atom": 0.32, "dimensions_of_bonding": 3, "is_polar": false, "nearest_neighbours_Å": {"Pt–Au": 2.83, "Au–Au": 2.85, "Pd–Au": 2.86}, "neighbours": {"Pd": "12 Au at 2.86 to 2.89 Å [cuboctahedron]", "Pt": "10 Au at 2.83 to 2.89 Å and 2 Pt at 2.83 Å [cuboctahedron]", "Au1": "3 Pt (1 at 2.84 and 2 at 2.88 Å), 8 Au at 2.85 to 2.91 Å and 1 Pd at 2.88 Å [cuboctahedron]", "Au2": "8 Au (2 at 2.87 and 6 at 2.88 Å), 1 Pd at 2.87 Å and 3 Pt (1 at 2.88 and 2 at 2.89 Å) [cuboctahedron]", "Au3": "3 Pt (1 at 2.83 and 2 at 2.88 Å), 7 Au at 2.85 to 2.88 Å and 2 Pd at 2.89 Å [cuboctahedron]", "Au4": "2 Pd at 2.86 Å, 9 Au at 2.86 to 2.92 Å and 1 Pt at 2.89 Å [cuboctahedron]"}, "lowest_mixture_of_other_formulas": [{"formula": "PdAu8", "space_group": "I4/mmm", "share_of_atoms": 0.818, "formation_energy_eV_per_atom": -0.044, "structure_is_from": "OQMD"}, {"formula": "Pt", "share_of_atoms": 0.182}], "energy_above_that_mixture_meV_per_atom": 18}, "structure": {"cell": {"a": 14.678, "b": 4.084, "c": 6.377, "beta": 104.66}, "sites": [["Pd", "2a", 0, 0, 0], ["Pt", "4i", 0.2722, 0, 0.3675], ["Au", "4i", 0.0919, 0, 0.4556], ["Au", "4i", 0.1823, 0, 0.9106], ["Au", "4i", 0.3635, 0, 0.815], ["Au", "4i", 0.4536, 0, 0.2688]], "relaxed_in": "r²SCAN", "before_relaxation": {"source": "a calculated one from the Alexandria database", "space_group": "C2/m", "cell": {"a": 14.83, "b": 4.119, "c": 6.433, "beta": 104.66}, "sites": [["Pd", "2a", 0, 0, 0], ["Pt", "4i", 0.2721, 0, 0.3677], ["Au", "4i", 0.092, 0, 0.4558], ["Au", "4i", 0.1822, 0, 0.9109], ["Au", "4i", 0.3632, 0, 0.8146], ["Au", "4i", 0.4535, 0, 0.2688]]}}, "notes_on_the_results": {"notes": ["No lower state came from starting with parallel or opposed spins."]}, "run_times": {"relaxation_and_ground_state": ["The learned potential PET-MAD, first guess at the structure, which DFT may not use (11 atoms): 11 s on 4 vCPUs (AMD EPYC).", "r²SCAN single point, 4 runs (11 atoms): from 17 s (200 k-points, light settings) to 23 s (240 k-points, light settings) on 4 vCPUs (AMD EPYC), summing to 79 s.", "r²SCAN single point, 9 runs: from 9 s (11 atoms, 200 k-points, spin-polarised, light settings) to 49 s (22 atoms, 120 k-points, spin-polarised, light settings) on 16 vCPUs (AMD EPYC), summing to 3.6 min.", "r²SCAN relaxation, 2 runs (11 atoms): 13 s (225 k-points, 5 steps) and 28 s (540 k-points, 4 steps) on 16 vCPUs (AMD EPYC).", "r²SCAN single point with band energies (11 atoms, 240 k-points, bands at 348 k-points): 20 s on 16 vCPUs (AMD EPYC).", "r²SCAN single point with density of states (11 atoms, 135 k-points, 1,080-point k-mesh for the density of states): 12 s on 16 vCPUs (AMD EPYC).", "r²SCAN+SOC single point with density of states (11 atoms, 135 k-points, 1,080-point k-mesh for the density of states): 61 s on 16 vCPUs (AMD EPYC).", "Together these used 1.7 vCPU-hours."]}}